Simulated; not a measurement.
{"formula": "Ba4PdSI2", "space_group": "P2/m", "property": "band gap", "method": {"name": "HSE06, without phonons or spin–orbit coupling", "program": "dft", "known_error": "In our tests HSE06 left no gap in two magnets that are measured to have one of about 1 eV or more."}, "notes": ["The calculation keeps the crystal's symmetry, so it could miss a gap that needs orbitals or charges to order, or atoms to pair."], "caution": "Some of these results are doubtful; see the notes after them.", "values": {"band_gap_eV": 0.0, "sizes_of_the_largest_moments_within_atomic_spheres_μB": {"Ba": 0.1}}, "structure": {"cell": {"a": 8.189, "b": 4.547, "c": 8.71, "beta": 107.76}, "sites": [["Ba", "2m", 0.2675, 0, 0.7929], ["Ba", "2n", 0.2272, 0.5, 0.2], ["Pd", "1a", 0, 0, 0], ["S", "1e", 0.5, 0.5, 0], ["I", "1f", 0, 0.5, 0.5], ["I", "1g", 0.5, 0, 0.5]], "relaxed_in": "r²SCAN+rVV10", "starting_structure": "a calculated one from the Alexandria database"}, "ground_state": {"method": "r²SCAN+rVV10", "program": "dft", "energy_above_hull_meV_per_atom": 29, "band_gap_eV": 0.0, "band_gap_with_spin_orbit_eV": 0.0, "magnetic_order": "ferromagnetic", "kind_of_order_is_decided_in_this_method": false}, "notes_on_the_results": {"notes": ["It isn't counted as a half-metal in HSE06: the minority spin has a gap of 1.25 eV, but the Fermi level lies at or beyond its upper edge.", "HSE06's run for the gap ends with other moments than the ground state's: the net moment per formula unit goes from 1.50 to 1.90 μB.", "The remaining notes are on the crystal's structure and ground state.", "The magnetic order is undecided, since the lowest states are too close to rank with confidence. DFT often gives a metal weak moments that the real one lacks, so this one's may not be real."]}, "run_times": {"this_property": ["HSE06 single point with band energies (8 atoms, 50 k-points, bands at 10 k-points, spin-polarised): 84 s on 16 vCPUs (Intel Xeon).", "PBEsol+U single point (8 atoms, 12 k-points, spin-polarised): 9 s on 4 vCPUs (Intel Xeon).", "HSE06 single point (8 atoms, 50 k-points, spin-polarised): 55 s on 16 vCPUs (Intel Xeon).", "Together these used 38 vCPU-minutes."]}}